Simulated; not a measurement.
{"formula": "SrPdSn", "space_group": "Pnma", "property": "optical response and colour of a metal", "method": {"name": "r²SCAN", "program": "dft", "known_error": "In our tests on 21 metals, its reflectance near 633 nm missed the measured one by 4 percentage points in the median, but by 19 to 28 in copper, TiN and AuAl₂, and in an earlier test by 38 in VN."}, "notes": ["The spectrum is that of independent particles, without local fields or spin–orbit coupling. The free electrons' damping isn't calculated, but taken as 0.1 eV. The transitions between bands are smeared by 0.1 eV, and their lifetimes, which would smooth peaks and dips, are left out.", "A reflectance is a flat surface's at normal incidence, and the colour is that of its mirror reflection in daylight. They and ε are means over polarisations. The film is free-standing and has that mean ε, and the sunlight is AM1.5G. The sphere is far smaller than the wavelength, and a value for a range is a mean over photon energy. The dip is the lowest clear local minimum from 390 to 750 nm, and its place is only rough.", "The lowest plasmon is taken as the first energy at which ε₁ rises through zero with an ε₂ under 2, or under 5 if that zero is sharp. The strongest peak of energy loss can lie far higher. Over 8 eV ε₁ often grazes zero, so the plasmon can be many eV wide, and another zero could have counted. Its energy hasn't been tested against measurement."], "structure": {"cell": {"a": 7.704, "b": 4.782, "c": 8.077}, "sites": [["Sr", "4c", 0.0229, 0.25, 0.1824], ["Pd", "4c", 0.301, 0.25, 0.8935], ["Sn", "4c", 0.1618, 0.25, 0.5749]], "relaxed_in": "r²SCAN", "starting_structure": "a calculated one from the Alexandria database"}, "values": {"unscreened_plasma_energy_of_free_electrons_eV": 3.37, "least_unscreened_plasma_energy_over_polarisations_eV": 2.9, "polarisation_of_plasmon_and_onset": "along b", "lowest_plasmon_eV": 11.74, "interband_onset_eV": null, "reflectance_percent": {"450 nm": 47, "550 nm": 44, "633 nm": 49, "650 nm": 51}, "permittivity_at_633_nm": {"ε1": -1.4, "ε2": 11}, "dip_in_reflectance": {"wavelength_nm": 500, "reflectance_percent": 43}, "interband_ε2": {"0.5 eV": 45, "0.75 eV": 45, "1 eV": 34, "1.25 eV": 26, "1.5 eV": 15, "2 eV": 11, "3 eV": 10, "5 eV": 5.5}, "plasmonic_quality_−ε1/ε2_at_633_nm": 0.13, "colour_CIELAB": {"L*": 72, "a*": 4, "b*": -2, "C*": 4}, "sunlight_absorbed_by_an_opaque_piece_percent": 44, "daylight_through_a_10_nm_film_percent": 38, "width_of_hyperbolic_range_eV": 0.0, "absorption_of_a_small_sphere_in_water_um2_per_um3": {"400 to 700 nm": 23, "700 to 1350 nm": 7.2}, "mean_interband_ε2_from_800_to_2500_nm": 33}, "ground_state": {"method": "r²SCAN", "program": "dft", "energy_above_hull_meV_per_atom": 19, "magnetic_order": "none"}, "notes_on_the_results": {"notes": ["The free electrons' plasma energy is 3.37 eV (2.9 along a, 3.7 along b and 3.5 along c). The plasmon is given for light polarised along b, where the crystal conducts best. That polarisation's ε₁ first rises through zero at 2.08 eV, but with an ε₂ of 10 that is too damped to count as a plasmon. The lowest zero that is sharp, or has little loss, is the plasmon at 11.74 eV.", "For light polarised along b, the ε₂ of the transitions between bands is already over 1 at 0.3 eV, the lowest energy that is looked at, so no onset is given. A clear window, in which it stays under 1 just above the plasmon, is looked for only where the plasmon lies under 5 eV.", "At 633 nm, by axis, ε is 2.1 + 15i along a, −2.7 + 10i along b and −3.8 + 7.5i along c. Depending on the polarisation, it reflects 46% along a, 49% along b and 51% along c, a contrast of 5 points.", "The absorption of a small sphere of it in water has no strong, clear peak between 0.5 and 5 eV, but rises to 76 μm² per μm³ by 5 eV. The sphere's plasmon needs ε₁ near −3.5 and a small ε₂.", "From 1.68 eV to 2.98 eV, ε₁ is negative for one polarisation and positive for another, and that is the widest of several such stretches. But to count as hyperbolic it has to be larger in size than ε₂ in both, and no such range is 0.05 eV wide. Within that stretch it comes nearest at 2.40 eV, where ε is −1.0 + 13i along a, −3.9 + 9.8i along b and 4.1 + 7.4i along c.", "The remaining notes are on the crystal's structure and ground state.", "The crystal lies 19 meV per atom above another structure of this formula, one from Alexandria in space group P2_1/c."]}, "run_times": {"this_property": ["r²SCAN single point with independent-particle optics (12 atoms, 192 k-points, 96-point k-mesh for the optics, 209 bands, k·p interpolation between the k-points): 3.0 min on 4 vCPUs (AMD EPYC)."]}}